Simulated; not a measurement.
{"formula": "C14H22O4", "space_group": "P2_1", "property": "orbital make-up of the electronic states", "method": {"name": "r²SCAN+rVV10, with Löwdin's projections of the states", "program": "our DFT code", "known_error": "In our tests on 61 crystals, our DFT code and VASP agreed within 0.05 eV on a centre and 1 point on a share nine times in ten, but another choice of orbitals often changes a share by 10 to 60% of itself, and typically moves a centre by 0.1 eV, or by 0.3 for an early metal's d and 0.7 for a metal's p."}, "notes": ["Our DFT code projects the states on free atoms' orbitals, made orthogonal by Löwdin's method, and our own script averages over energy, so counts and shares are approximate.", "A shell's centre is the mean energy of the middle 80% of its filled states, over all its element's atoms, and its marks are the means around their 10% and 90% points. Its count includes its share of the bonds, so a formally empty shell has one too.", "What a shell has below the lowest energy that is counted, as in the 2s bands of N, O and F, is left out, so its count can be short.", "Energies are from the valence-band top, and states are counted down to −12 eV. A shell may have gaps between its marks, so its centre is a mean and needn't be a level. Weight in a distant band can pull a mark far out, and the centre too.", "The shares of the highest filled and the lowest empty state are means over any states that are degenerate with them. Those within 0.3 eV can differ, since a flatter band nearby can outweigh that state.", "The rest of the states lies in shells that aren't named, such as most elements' outer s, or in no orbital, as between the atoms.", "The remaining notes are on the crystal's structure and ground state.", "In a crystal of molecules, the gap in r²SCAN+rVV10 was typically 35 to 45% narrower than by G₀W₀ in our tests."], "structure": {"cell": {"a": 6.487, "b": 9.324, "c": 10.296, "beta": 104.95}, "sites": [["C", "2a", 0.0693, 0, 0.0113], ["C", "2a", 0.1115, 0.0421, 0.1591], ["C", "2a", 0.0851, 0.4854, 0.7982], ["C", "2a", 0.1709, 0.7305, 0.7038], ["C", "2a", 0.1958, 0.0684, 0.7041], ["C", "2a", 0.2056, 0.3977, 0.9212], ["C", "2a", 0.253, 0.5941, 0.78], ["C", "2a", 0.2605, 0.9637, 0.6085], ["C", "2a", 0.3372, 0.2124, 0.5672], ["C", "2a", 0.3278, 0.6857, 0.2864], ["C", "2a", 0.3488, 0.8235, 0.6759], ["C", "2a", 0.3533, 0.5565, 0.3796], ["C", "2a", 0.3803, 0.6181, 0.9245], ["C", "2a", 0.4083, 0.057, 0.5473], ["H", "2a", -0.0121, 0.0865, 0.9456], ["H", "2a", 0.0374, 0.4165, 0.7102], ["H", "2a", 0.0445, 0.0437, 0.726], ["H", "2a", 0.0602, 0.7027, 0.6074], ["H", "2a", 0.1342, 0.1577, 0.1721], ["H", "2a", 0.0804, 0.7925, 0.7608], ["H", "2a", 0.118, 0.9395, 0.5272], ["H", "2a", 0.2123, 0.9685, -0.0186], ["H", "2a", 0.1716, 0.7367, 0.2673], ["H", "2a", 0.2554, -0.0114, 0.2174], ["H", "2a", 0.2623, 0.2924, 0.9], ["H", "2a", 0.258, 0.5714, 0.4521], ["H", "2a", 0.2722, 0.2753, 0.4766], ["H", "2a", 0.3197, 0.0741, 0.7995], ["H", "2a", 0.3005, 0.6975, 0.9741], ["H", "2a", 0.3019, 0.4572, 0.3246], ["H", "2a", 0.3598, 0.6577, 0.1902], ["H", "2a", 0.3563, 0.5374, 0.7276], ["H", "2a", 0.3856, 0.0309, 0.4415], ["H", "2a", 0.4288, 0.7639, 0.6113], ["H", "2a", 0.4689, 0.8465, 0.77], ["H", "2a", 0.456, 0.1533, 0.0659], ["O", "2a", 0.0668, 0.376, 1.0038], ["O", "2a", 0.1734, 0.203, 0.6353], ["O", "2a", 0.3883, 0.4806, 0.9879], ["O", "2a", 0.4823, 0.7874, 0.3575]], "relaxed_in": "r²SCAN+rVV10", "starting_structure": "a measured one from the Crystallography Open Database"}, "values": {"filled_shells": {"C 2p": {"electrons_per_atom": 2.8, "centre_eV": -4.31, "lower_mark_eV": -8.4, "upper_mark_eV": -1.5}, "H 1s": {"electrons_per_atom": 0.7, "centre_eV": -4.5, "lower_mark_eV": -9.0, "upper_mark_eV": -1.2}, "O 2p": {"electrons_per_atom": 4.4, "centre_eV": -3.0, "lower_mark_eV": -7.6, "upper_mark_eV": -0.2}}, "shares_within_0.3_eV_of_the_valence_band_top_percent": {"O 2p": 71, "H 1s": 15, "C 2p": 12, "the rest": 2}, "shares_within_0.3_eV_of_the_conduction_band_bottom_percent": {"H 1s": 45, "C 2p": 23, "O 2p": 1, "the rest": 31}, "shares_of_the_highest_filled_state_percent": {"O 2p": 72, "H 1s": 14, "C 2p": 12, "the rest": 2}, "shares_of_the_lowest_empty_state_percent": {"H 1s": 48, "C 2p": 22, "O 2p": 1, "the rest": 29}}, "ground_state": {"method": "r²SCAN+rVV10", "program": "our DFT code", "energy_above_hull_meV_per_atom": 163, "magnetic_order": "none"}, "notes_on_the_results": {"notes": ["The remaining notes are on the crystal's structure and ground state.", "Its volume ends 7% smaller than in the measured structure from which it began. The calculation leaves out thermal and zero-point expansion."]}, "run_times": {"this_property": ["Our DFT code, r²SCAN+rVV10 single point with density of states (80 atoms, 36 k-points, 324-point k-mesh for the density of states): 7.3 min on 16 vCPUs (Intel Xeon)."]}}